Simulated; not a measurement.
{"subject": "A step of wet etching: the Mo–O bond of MoO₂(OH)–OMoO₂OH, attacked in water by F⁻, with 2 further water molecules", "context": "The cluster is a free molecule that stands for one site of MoO₃, as on the metal in an oxidising bath, with no lattice to hold it. A metal starts with at most four neighbours here, fewer than it has in many solids, and so may react far more easily than its film. Its levels include its uptake of water, which is taken to be fast, so they aren't like for like with a nonmetal's. It can take up only the case's own few waters, which it shares with any second metal, so it may still have too few. The etchant is met in ammonium fluoride and buffered HF. Clusters and etchants are crossed systematically, so this needn't be a workable etch, and one step's rate isn't a film's etch rate.", "cluster_smiles": "[O]=[Mo](=[O])([OH])[O:2][Mo:1](=[O])(=[O])[OH]", "etchant_smiles": "[F-:3]", "numbered_atoms": "1 is the centre, 2 leaves it, and 3 or an atom like it attacks. Protons on N, O, S and halogens are free to move, so the names are of the starting forms.", "total_charge": -1, "method": {"search": "A learned potential (OrbMol-v2), with a correction for the solvent that we fitted to DFT, searched at random for the complexes, intermediates and saddles, with protons passing directly or by way of the other molecules. It kept only paths on which the named etchant breaks the named bond, though a water may bind the centre too, and which leave the cluster's other bonds whole. So an attack by another of the molecules, on another bond or on a capping group may be faster. It also left out structures with a further bridge to a metal, which can be much lower. Most of that search ran on a quicker network that we taught to copy the potential, which then refined the lowest. A second search tried more of the waters on each metal, and other ways of sharing them and their protons, at the minima and saddles of the likelier paths, and a third did so again at those that then seemed to decide the barrier. DFT converged those that seemed clearly lower, and ωB97M-V chose among them. B3LYP-D4 binds each of a metal's ligands about 10 kJ/mol more weakly than ωB97M-V. That, and its liking for H₃O⁺, were then allowed for in choosing those forms, the paths and the side wells. All structures are closed shells, so no path by way of radicals, or of the solid's own electrons and holes, was searched.", "structures_and_vibrations": "B3LYP-D4 in PySCF, in a C-PCM continuum of water with SMD's radii (but at least 2 Å for metals), then converged the lowest candidates, followed each saddle downhill to both its ends by relaxations in short steps, and gave the vibrations, by differences of its forces. Its basis is def2-SVP on H to F, and def2-TZVP on heavier atoms without the main groups' f functions, with diffuse functions on N, chalcogens and halogens. Every structure, vibration and energy here is from DFT or beyond. ", "energies": "Final energies are single points by PySCF, in the def2-TZVPD basis with density fitting, in SMD's continuum of water at 25 °C, with SMD18's radii for Br and I and at least 2 Å for each metal. Elements past Kr have def2's scalar-relativistic core potentials, and there is no other relativity, no spin–orbit coupling and no counterpoise correction. The second continuum is C-PCM, with 1.2 times the van der Waals radii (1.32 Å for H, and at least 2.4 Å for metals) and no surface tensions. The values in a vacuum are on the same structures. There most ions with two or more negative charges don't bind their last electrons, which only the basis holds in. CCSD(T) is a composite estimate of its basis limit in a vacuum, with ωB97M-V's solvation energy added: Hartree–Fock in quadruple zeta, MP2's correlation extrapolated from triple and quadruple zeta (both by PySCF), and Psi4's DLPNO-CCSD(T) less its local MP2 in triple zeta, with its normal cut-offs, but for a tight one on pairs and looser ones on triples. The bases are jun-cc-pV(n+d)Z for H, B to F and Al to Cl, cc-pwCVnZ for the d block, and aug-cc-pwCVnZ less its highest diffuse shell for the heavier p block, with core potentials from Cu on. The d block's outer cores and the heavier p block's d shells are correlated, and other cores are frozen. On 14 small reactions of ours, the local approximation was 0.014 eV (0.6% of their mean size) from canonical CCSD(T) on average, and at most 0.04 eV (3%), and bound every complex a little too weakly.", "charges_and_bond_orders": "Charges, Wiberg's bond orders (both in intrinsic atomic orbitals) and frontier levels are ωB97M-V's in SMD. Atoms are numbered by their lines in that point's own structure, and angles are in degrees.", "free_energies": "A free energy adds to each method's energy the zero-point and thermal terms of a rigid rotor and harmonic oscillator, with Grimme's free-rotor entropy for soft modes, at 1 mol/L. Each state is the lowest arrangement that was found for it, with no symmetry number or entropy of conformers, so values are for one bond. Changes of conformer and of hydrogen bonds, the moves of protons away from an intermediate's centre or within the reactants' and products' complexes, and a metal's uptake of water are all taken to be fast.", "barriers_and_rates": "The barrier is the largest rise in free energy along the path, from the separate reactants, their complex, or any intermediate that is reached before that rise's top. B3LYP-D4, with estimated thermal terms, judges which minima off the path are so reached. But where such a minimum seemed deep enough to raise the barrier, and its way in lay within about 30 kJ/mol of that top, ωB97M-V at 25 °C settles it for all methods. Every method's barrier is along the path that is lowest by ωB97M-V, which needn't be its own lowest. Rates are Eyring's, with no tunnelling or recrossing. The continuum is that of pure water at 25 °C at every temperature, which is a rough stand-in for a hot or concentrated bath, and its own entropy is counted in the energy. Bringing molecules together costs a gas's entropy here, so a barrier from the separate reactants probably grows too fast with temperature, by roughly 15 kJ/mol in 100 K, and these rates give no reliable activation energy."}, "known_errors": "These calculations missed their check against measurements, in every method. On 31 measured rates of molecules in water, ωB97M-V's barriers are 13 kJ/mol (17%) off on average, which is over a hundredfold in rate. It orders 49 of 53 clearly different pairs of molecules' rates rightly, but its differences are about as far off as the measured ones are large. Against 19 etch rates of Si, Ge and their compounds, each taken as one site's barrier, it's 27 kJ/mol (30%) off, and orders only 16 of 21 clear pairs rightly, so it doesn't predict selectivities. Its 22 activation energies are 30 kJ/mol (51%) too low on average. No molecule tested an oxidation, fluoride's attack on Si, or any bond of Si or Ge but Si–O, and nothing tested HfO₂, ZrO₂, a low-k film or any III–V compound but AlN. For metals, ωB97M-V's barriers are 15 kJ/mol (29%) too low on average for eight exchanges on dissolved Al and Ga. Against nine etch rates of metals' oxides they are 44 (54%) too low, and order only 8 of 14 clear pairs rightly. In our own tests, three new searches in place of the one, with an earlier and less thorough way of following them up, moved 102 barriers by 4 kJ/mol (6%) on average, 13 of them by over 10, and by at most 26. Converging and vibrating the structures again in a triple-zeta basis on every atom moved 21 smaller cases' barriers by 1.2 kJ/mol (1.4%) on average, and by at most 4. The forces leave out the grid's response. Adding it, on a finer grid, moved 34 structures' free energies by 0.3 kJ/mol on average (0.4% of a typical barrier), and by at most 3.", "separate_reactants": {"about": "The zero of every level is the cluster alone at 1 mol/L, and the etchant together with its waters at 1 mol/L, each in the continuum. Its metal has taken up no more water there, so the other levels include any that it then binds.", "cluster": {"centre": "Mo6", "centre's_charge": 1.97, "centre's_neighbours": [{"atoms": "Mo6–O5", "group": "O(Mo), which leaves", "length_ang": 1.88, "bond_order": 0.76, "charge": -0.8, "hydrogen_bonds_accepted": 0}, {"atoms": "Mo6–O7", "group": "O", "length_ang": 1.697, "bond_order": 1.72, "charge": -0.62, "hydrogen_bonds_accepted": 0, "angle_from_the_leaving_atom": 110}, {"atoms": "Mo6–O8", "group": "O", "length_ang": 1.695, "bond_order": 1.73, "charge": -0.61, "hydrogen_bonds_accepted": 0, "angle_from_the_leaving_atom": 108}, {"atoms": "Mo6–O9", "group": "OH", "length_ang": 1.867, "bond_order": 0.87, "charge": -0.77, "hydrogen_bonds_accepted": 0, "angle_from_the_leaving_atom": 111}], "highest_filled_eV": -11.493, "lowest_empty_eV": -0.696, "imaginary_modes_counted_as_real_per_cm": ["28i"]}, "etchant_with_its_waters": {"molecules": "F⁻ + 2 H₂O", "highest_filled_eV": -10.877, "imaginary_modes_counted_as_real_per_cm": ["32i"]}}, "mechanism": "binding first: the metal takes a new group, beside its waters or in place of one, and the bond breaks afterwards", "lowest_path_found": [{"point": "the reactants' complex", "molecules": "Mo₂O₇²⁻ + HF + H₃O⁺ + H₂O", "free_energy_at_25_C_kJ_per_mol": {"ωB97M-V": -29.2, "PBE0-D3(BJ)": -51.3, "r²SCAN-D4": -57.9, "LC-ωPBE-D3(BJ)": -28.3, "ωB97M-V in C-PCM": -45.1}, "energy_without_thermal_terms_by_ωB97M-V_kJ_per_mol": -104.4, "centre": "Mo6", "centre's_charge": 1.91, "centre's_neighbours": [{"atoms": "Mo6–O5", "group": "O(Mo), which leaves", "length_ang": 1.886, "bond_order": 0.76, "charge": -0.85, "hydrogen_bonds_accepted": 0}, {"atoms": "Mo6–O7", "group": "O", "length_ang": 1.773, "bond_order": 1.26, "charge": -0.77, "hydrogen_bonds_accepted": 1, "angle_from_the_leaving_atom": 110}, {"atoms": "Mo6–O8", "group": "O", "length_ang": 1.72, "bond_order": 1.59, "charge": -0.72, "hydrogen_bonds_accepted": 0, "angle_from_the_leaving_atom": 109}, {"atoms": "Mo6–O9", "group": "O", "length_ang": 1.731, "bond_order": 1.5, "charge": -0.74, "hydrogen_bonds_accepted": 1, "angle_from_the_leaving_atom": 110}]}, {"point": "saddle 1", "what": "Between the two ends of its descents, Mo6–F10 forms and H14 moves from F10 to O9.", "unstable_mode_per_cm": "91i", "that_mode_mostly_changes": ["Mo6–F10"], "free_energy_at_25_C_kJ_per_mol": {"ωB97M-V": -23.2, "PBE0-D3(BJ)": -32.8, "r²SCAN-D4": -41.3, "LC-ωPBE-D3(BJ)": -17.8, "ωB97M-V in C-PCM": -47.4}, "energy_without_thermal_terms_by_ωB97M-V_kJ_per_mol": -96.3, "centre": "Mo6", "centre's_charge": 1.94, "centre's_neighbours": [{"atoms": "Mo6–O5", "group": "O(Mo), which leaves", "length_ang": 1.847, "bond_order": 0.87, "charge": -0.82, "hydrogen_bonds_accepted": 0}, {"atoms": "Mo6–O7", "group": "O", "length_ang": 1.708, "bond_order": 1.63, "charge": -0.66, "hydrogen_bonds_accepted": 1, "angle_from_the_leaving_atom": 110}, {"atoms": "Mo6–O8", "group": "O", "length_ang": 1.699, "bond_order": 1.72, "charge": -0.62, "hydrogen_bonds_accepted": 0, "angle_from_the_leaving_atom": 108}, {"atoms": "Mo6–O9", "group": "OH", "length_ang": 1.878, "bond_order": 0.85, "charge": -0.78, "hydrogen_bonds_accepted": 0, "angle_from_the_leaving_atom": 113}, {"atoms": "Mo6–F10", "group": "FH", "length_ang": 2.975, "bond_order": 0.04, "charge": -0.6, "hydrogen_bonds_accepted": 0, "angle_from_the_leaving_atom": 79}], "other_changing_bonds": [{"atoms": "F10–H14", "length_ang": 1.992, "bond_order": 0}]}, {"point": "intermediate 1", "what": "an intermediate with the bond whole, and a new group other than water on the metal", "molecules": "Mo₂H₄O₈F⁻ + H₂O", "free_energy_at_25_C_kJ_per_mol": {"ωB97M-V": -62.6, "PBE0-D3(BJ)": -56.6, "r²SCAN-D4": -74.9, "LC-ωPBE-D3(BJ)": -56.1, "ωB97M-V in C-PCM": -96.8}, "energy_without_thermal_terms_by_ωB97M-V_kJ_per_mol": -141.8, "centre": "Mo6", "centre's_charge": 1.92, "centre's_neighbours": [{"atoms": "Mo6–O5", "group": "O(Mo), which leaves", "length_ang": 1.901, "bond_order": 0.75, "charge": -0.83, "hydrogen_bonds_accepted": 0}, {"atoms": "Mo6–O7", "group": "O", "length_ang": 1.702, "bond_order": 1.74, "charge": -0.6, "hydrogen_bonds_accepted": 0, "angle_from_the_leaving_atom": 100}, {"atoms": "Mo6–O8", "group": "O", "length_ang": 1.703, "bond_order": 1.74, "charge": -0.61, "hydrogen_bonds_accepted": 0, "angle_from_the_leaving_atom": 101}, {"atoms": "Mo6–O9", "group": "OH₂", "length_ang": 2.389, "bond_order": 0.17, "charge": -0.75, "hydrogen_bonds_accepted": 0, "angle_from_the_leaving_atom": 83}, {"atoms": "Mo6–F10", "group": "F", "length_ang": 1.934, "bond_order": 0.55, "charge": -0.58, "hydrogen_bonds_accepted": 0, "angle_from_the_leaving_atom": 151}, {"atoms": "Mo6–O12", "group": "OH₂", "length_ang": 2.293, "bond_order": 0.22, "charge": -0.76, "hydrogen_bonds_accepted": 0, "angle_from_the_leaving_atom": 80}]}, {"point": "saddle 2", "what": "Between the two ends of its descents, Mo6–O5 breaks and H16 moves from O11 to O1.", "unstable_mode_per_cm": "617i", "that_mode_mostly_changes": ["O1–H16", "O11–H16"], "free_energy_at_25_C_kJ_per_mol": {"ωB97M-V": -16.6, "PBE0-D3(BJ)": -28.8, "r²SCAN-D4": -44.4, "LC-ωPBE-D3(BJ)": -14.4, "ωB97M-V in C-PCM": -46.1}, "energy_without_thermal_terms_by_ωB97M-V_kJ_per_mol": -80.1, "centre": "Mo6", "centre's_charge": 1.91, "centre's_neighbours": [{"atoms": "Mo6–O5", "group": "O(Mo), which leaves", "length_ang": 2.583, "bond_order": 0.12, "charge": -0.73, "hydrogen_bonds_accepted": 0}, {"atoms": "Mo6–O7", "group": "O", "length_ang": 1.75, "bond_order": 1.39, "charge": -0.77, "hydrogen_bonds_accepted": 1, "angle_from_the_leaving_atom": 80}, {"atoms": "Mo6–O8", "group": "O", "length_ang": 1.733, "bond_order": 1.47, "charge": -0.74, "hydrogen_bonds_accepted": 1, "angle_from_the_leaving_atom": 81}, {"atoms": "Mo6–O9", "group": "O", "length_ang": 1.72, "bond_order": 1.61, "charge": -0.71, "hydrogen_bonds_accepted": 0, "angle_from_the_leaving_atom": 171}, {"atoms": "Mo6–F10", "group": "F", "length_ang": 1.913, "bond_order": 0.56, "charge": -0.57, "hydrogen_bonds_accepted": 0, "angle_from_the_leaving_atom": 72}], "other_changing_bonds": [{"atoms": "O1–H16", "length_ang": 1.241, "bond_order": 0.39}, {"atoms": "O11–H16", "length_ang": 1.171, "bond_order": 0.44}]}, {"point": "the products' complex", "molecules": "MoH₅O₅F + MoHO₄⁻", "free_energy_at_25_C_kJ_per_mol": {"ωB97M-V": -37.4, "PBE0-D3(BJ)": -30.0, "r²SCAN-D4": -49.8, "LC-ωPBE-D3(BJ)": -28.9, "ωB97M-V in C-PCM": -69.6}, "energy_without_thermal_terms_by_ωB97M-V_kJ_per_mol": -114.4, "centre": "Mo6", "centre's_charge": 1.93, "centre's_neighbours": [{"atoms": "Mo6–O5", "group": "OH(Mo), which leaves", "length_ang": 4.179, "bond_order": 0, "charge": -0.84, "hydrogen_bonds_accepted": 0}, {"atoms": "Mo6–O7", "group": "O", "length_ang": 1.705, "bond_order": 1.72, "charge": -0.62, "hydrogen_bonds_accepted": 0}, {"atoms": "Mo6–O8", "group": "O", "length_ang": 1.708, "bond_order": 1.68, "charge": -0.61, "hydrogen_bonds_accepted": 1}, {"atoms": "Mo6–O9", "group": "OH", "length_ang": 1.878, "bond_order": 0.86, "charge": -0.8, "hydrogen_bonds_accepted": 0}, {"atoms": "Mo6–F10", "group": "F", "length_ang": 1.947, "bond_order": 0.53, "charge": -0.59, "hydrogen_bonds_accepted": 0}, {"atoms": "Mo6–O11", "group": "OH₂", "length_ang": 2.326, "bond_order": 0.2, "charge": -0.76, "hydrogen_bonds_accepted": 0}, {"atoms": "Mo6–O12", "group": "OH₂", "length_ang": 2.378, "bond_order": 0.17, "charge": -0.74, "hydrogen_bonds_accepted": 0}]}], "barrier": {"at_25_C_kJ_per_mol": {"ωB97M-V": 46.0, "PBE0-D3(BJ)": 27.8, "r²SCAN-D4": 30.5, "LC-ωPBE-D3(BJ)": 41.8, "ωB97M-V in C-PCM": 50.6}, "range_over_the_methods_kJ_per_mol": 22.8, "that_range_as_percent_of_ωB97M-V's_barrier": 50, "by_ωB97M-V_it_runs": "from intermediate 1 to saddle 2", "its_parts_by_ωB97M-V_kJ_per_mol": {"energy_in_a_vacuum": 43.2, "the_continuum": 18.5, "zero_point_energy": -16.4, "thermal_enthalpy": -1.8, "minus_T_times_entropy": 2.6}, "the_same_rise_by_the_structures'_B3LYP-D4_kJ_per_mol": 29.9}, "rates": [{"celsius": 25, "barrier_by_ωB97M-V_kJ_per_mol": 46.0, "log10_of_the_rate_per_second_with_1_mol_per_L_of_etchant": {"ωB97M-V": 4.7, "PBE0-D3(BJ)": 7.9, "r²SCAN-D4": 7.5, "LC-ωPBE-D3(BJ)": 5.5, "ωB97M-V in C-PCM": 3.9}}, {"celsius": 80, "barrier_by_ωB97M-V_kJ_per_mol": 47.0, "log10_of_the_rate_per_second_with_1_mol_per_L_of_etchant": {"ωB97M-V": 5.9, "PBE0-D3(BJ)": 8.6, "r²SCAN-D4": 8.2, "LC-ωPBE-D3(BJ)": 6.5, "ωB97M-V in C-PCM": 5.2}}], "another_path": {"mechanism": "binding first: the metal takes a new group, beside its waters or in place of one, and the bond breaks afterwards", "points": ["the reactants' complex", "saddle 1", "intermediate 1", {"point": "saddle 3", "what": "Between the two ends of its descents, H17 moves from O12 to O5.", "unstable_mode_per_cm": "634i", "that_mode_mostly_changes": ["O5–H17", "O12–H17"], "free_energy_at_25_C_kJ_per_mol": {"ωB97M-V": -16.4, "PBE0-D3(BJ)": -16.5, "r²SCAN-D4": -34.7, "LC-ωPBE-D3(BJ)": -12.9, "ωB97M-V in C-PCM": -41.8}, "energy_without_thermal_terms_by_ωB97M-V_kJ_per_mol": -81.9, "centre": "Mo6", "centre's_charge": 1.96, "centre's_neighbours": [{"atoms": "Mo6–O5", "group": "O(Mo), which leaves", "length_ang": 2.019, "bond_order": 0.51, "charge": -0.85, "hydrogen_bonds_accepted": 1}, {"atoms": "Mo6–O7", "group": "O", "length_ang": 1.7, "bond_order": 1.71, "charge": -0.63, "hydrogen_bonds_accepted": 0, "angle_from_the_leaving_atom": 104}, {"atoms": "Mo6–O8", "group": "O", "length_ang": 1.705, "bond_order": 1.75, "charge": -0.62, "hydrogen_bonds_accepted": 0, "angle_from_the_leaving_atom": 91}, {"atoms": "Mo6–O9", "group": "OH", "length_ang": 1.925, "bond_order": 0.74, "charge": -0.84, "hydrogen_bonds_accepted": 0, "angle_from_the_leaving_atom": 144}, {"atoms": "Mo6–F10", "group": "F", "length_ang": 2.015, "bond_order": 0.41, "charge": -0.63, "hydrogen_bonds_accepted": 0, "angle_from_the_leaving_atom": 74}], "other_changing_bonds": [{"atoms": "O5–H17", "length_ang": 1.207, "bond_order": 0.41}, {"atoms": "O12–H17", "length_ang": 1.205, "bond_order": 0.42}]}, {"point": "intermediate 2", "what": "an intermediate with the bond whole, and a new group other than water on the metal", "molecules": "Mo₂H₄O₈F⁻ + H₂O", "free_energy_at_25_C_kJ_per_mol": {"ωB97M-V": -35.4, "PBE0-D3(BJ)": -26.3, "r²SCAN-D4": -44.9, "LC-ωPBE-D3(BJ)": -27.4, "ωB97M-V in C-PCM": -64.5}, "energy_without_thermal_terms_by_ωB97M-V_kJ_per_mol": -111.8, "centre": "Mo6", "centre's_charge": 1.92, "centre's_neighbours": [{"atoms": "Mo6–O5", "group": "OH(Mo), which leaves", "length_ang": 2.404, "bond_order": 0.16, "charge": -0.83, "hydrogen_bonds_accepted": 0}, {"atoms": "Mo6–O7", "group": "O", "length_ang": 1.704, "bond_order": 1.73, "charge": -0.62, "hydrogen_bonds_accepted": 0, "angle_from_the_leaving_atom": 85}, {"atoms": "Mo6–O8", "group": "O", "length_ang": 1.705, "bond_order": 1.72, "charge": -0.62, "hydrogen_bonds_accepted": 0, "angle_from_the_leaving_atom": 168}, {"atoms": "Mo6–O9", "group": "OH", "length_ang": 1.876, "bond_order": 0.86, "charge": -0.81, "hydrogen_bonds_accepted": 0, "angle_from_the_leaving_atom": 81}, {"atoms": "Mo6–F10", "group": "F", "length_ang": 1.944, "bond_order": 0.52, "charge": -0.6, "hydrogen_bonds_accepted": 0, "angle_from_the_leaving_atom": 75}, {"atoms": "Mo6–O12", "group": "OH₂", "length_ang": 2.349, "bond_order": 0.19, "charge": -0.75, "hydrogen_bonds_accepted": 0, "angle_from_the_leaving_atom": 80}]}, {"point": "saddle 4", "what": "Between the two ends of its descents, Mo6–O5 breaks.", "unstable_mode_per_cm": "75i", "that_mode_mostly_changes": ["O5–Mo6"], "free_energy_at_25_C_kJ_per_mol": {"ωB97M-V": -17.0, "PBE0-D3(BJ)": -15.2, "r²SCAN-D4": -31.7, "LC-ωPBE-D3(BJ)": -11.7, "ωB97M-V in C-PCM": -43.8}, "energy_without_thermal_terms_by_ωB97M-V_kJ_per_mol": -94.2, "centre": "Mo6", "centre's_charge": 1.94, "centre's_neighbours": [{"atoms": "Mo6–O5", "group": "OH(Mo), which leaves", "length_ang": 3.193, "bond_order": 0.03, "charge": -0.83, "hydrogen_bonds_accepted": 0}, {"atoms": "Mo6–O7", "group": "O", "length_ang": 1.708, "bond_order": 1.68, "charge": -0.64, "hydrogen_bonds_accepted": 0, "angle_from_the_leaving_atom": 70}, {"atoms": "Mo6–O8", "group": "OH", "length_ang": 1.879, "bond_order": 0.86, "charge": -0.8, "hydrogen_bonds_accepted": 0, "angle_from_the_leaving_atom": 85}, {"atoms": "Mo6–O9", "group": "O", "length_ang": 1.696, "bond_order": 1.75, "charge": -0.6, "hydrogen_bonds_accepted": 0, "angle_from_the_leaving_atom": 173}, {"atoms": "Mo6–F10", "group": "F", "length_ang": 1.94, "bond_order": 0.54, "charge": -0.59, "hydrogen_bonds_accepted": 0, "angle_from_the_leaving_atom": 74}, {"atoms": "Mo6–O12", "group": "OH₂", "length_ang": 2.196, "bond_order": 0.29, "charge": -0.74, "hydrogen_bonds_accepted": 0, "angle_from_the_leaving_atom": 73}]}, "the products' complex"], "barrier_at_25_C_kJ_per_mol": {"ωB97M-V": 46.2, "PBE0-D3(BJ)": 41.4, "r²SCAN-D4": 43.2, "LC-ωPBE-D3(BJ)": 44.4, "ωB97M-V in C-PCM": 54.9}}, "net_reaction": {"about": "That bond's reaction with the neutral reagent, between separate molecules in the continuum with no explicit water, each at 1 mol/L but for water, which is pure. Against eight measured equilibria, ωB97M-V's net reactions are 28 kJ/mol (109%) too favourable for the four in which HF replaces a borate's OH, and 6 (47%) off on average for the rest. Against the NBS tables (Wagman et al., J. Phys. Chem. Ref. Data 11, Suppl. 2, 1982), ωB97M-V in SMD hydrates a lone HF 14 kJ/mol (43%) too weakly, and a water 4 kJ/mol (16%) too strongly, which by itself makes the side with HF too high.", "smiles": "F + [O]=[Mo](=[O])([OH])[O][Mo](=[O])(=[O])[OH] >> [O]=[Mo](=[O])([OH])[F] + [O]=[Mo](=[O])([OH])[OH]", "free_energy_at_25_C_kJ_per_mol": {"ωB97M-V": -15.1, "PBE0-D3(BJ)": -8.4, "r²SCAN-D4": -15.9, "LC-ωPBE-D3(BJ)": -12.6, "CCSD(T)": 0.5, "ωB97M-V in C-PCM": -13.3}, "energy_without_thermal_terms_by_ωB97M-V_kJ_per_mol": -7.0}, "starts_in_the_search": 10775, "series": ["MO₂(OH)–OMO₂OH, in which what changes is the element M", "MoO₂(OH)–OMoO₂OH with each etchant"], "structures_ang": {"the separate cluster": ["O 0.013 0.832 -2.370", "Mo 0.244 -0.690 -1.662", "O 1.974 -1.318 -1.981", "O -0.847 -1.778 -2.377", "O -0.124 -0.597 0.179", "Mo -0.273 0.577 1.640", "O 0.750 1.913 1.423", "O 0.221 -0.248 3.037", "O -2.016 1.222 1.820", "H 2.702 -0.685 -2.125", "H -2.645 0.774 2.417"], "the reactants' complex": ["O -1.850 1.418 -0.217", "Mo -2.301 -0.268 -0.027", "O -3.944 -0.489 -0.502", "O -2.107 -0.715 1.641", "O -1.161 -1.348 -1.097", "Mo 0.683 -1.644 -1.365", "O 1.415 -0.224 -2.133", "O 0.901 -3.014 -2.381", "O 1.454 -1.932 0.159", "F 2.136 1.803 -1.116", "O 0.438 1.978 0.845", "O 0.614 -0.163 2.149", "H 0.572 1.099 1.416", "H 1.838 0.907 -1.573", "H 1.116 1.962 0.110", "H -0.475 1.851 0.404", "H 1.010 -0.809 1.519", "H -0.338 -0.413 2.168"], "saddle 1": ["O -0.308 -1.069 2.477", "Mo 1.238 -0.666 1.786", "O 1.743 -1.952 0.733", "O 2.397 -0.474 3.049", "O 1.065 0.972 0.789", "Mo 0.899 1.792 -0.858", "O 0.487 0.645 -2.055", "O 2.409 2.448 -1.278", "O -0.281 3.253 -0.843", "F -1.951 1.201 -0.246", "O -2.024 -1.115 0.295", "O -0.143 -2.067 -1.381", "H -1.553 -1.185 1.159", "H -1.217 2.975 -0.776", "H -1.397 -1.546 -0.353", "H -1.997 0.172 -0.005", "H 0.560 -2.179 -0.705", "H 0.072 -1.205 -1.789"], "intermediate 1": ["O 1.771 1.720 -1.011", "Mo 2.266 0.485 0.117", "O 3.906 0.024 -0.192", "O 2.122 1.096 1.746", "O 1.098 -0.982 -0.102", "Mo -0.417 -1.653 -1.035", "O -0.435 -3.255 -0.460", "O 0.212 -1.773 -2.613", "O -0.769 0.650 -1.567", "F -2.289 -1.551 -1.514", "O -0.615 1.276 2.198", "O -1.436 -0.869 0.864", "H -1.407 1.079 -0.973", "H 0.057 1.178 -1.480", "H 0.366 1.302 2.117", "H -0.922 2.095 1.780", "H -1.109 -0.045 1.333", "H -2.399 -0.778 0.792"], "saddle 2": ["O -1.299 2.118 0.033", "Mo -1.552 0.783 -1.137", "O -3.169 0.836 -1.723", "O -0.398 0.954 -2.593", "O -1.267 -0.715 -0.323", "Mo 0.434 -1.839 1.263", "O -0.417 -0.810 2.395", "O 1.528 -0.900 0.300", "O 1.440 -2.830 2.245", "F -0.561 -3.211 0.376", "O -0.433 1.761 2.254", "O 1.965 -0.118 -2.266", "H 0.528 0.545 -2.519", "H 0.487 2.071 2.312", "H -0.407 0.747 2.353", "H -0.829 1.965 1.171", "H 1.866 -0.444 -1.338", "H 2.083 -0.916 -2.803"], "the products' complex": ["O -2.282 0.775 -1.153", "Mo -1.183 1.930 -1.871", "O -1.986 2.839 -3.099", "O 0.166 1.042 -2.544", "O -0.553 3.119 -0.533", "Mo 1.140 -0.356 1.056", "O 2.749 -0.477 1.607", "O 0.753 1.305 1.140", "O 1.358 -0.589 -0.794", "F 0.293 -0.922 2.716", "O -1.042 -0.940 0.501", "O 1.210 -2.727 0.886", "H -1.605 -1.014 1.287", "H 0.873 -0.014 -1.453", "H -1.522 -0.331 -0.125", "H 0.421 -3.096 0.457", "H -0.069 2.649 0.186", "H 1.281 -3.192 1.736"], "saddle 3": ["O -1.277 1.991 -1.297", "Mo -1.285 1.479 0.366", "O -0.689 2.796 1.318", "O -2.929 1.139 0.791", "O -0.106 -0.092 0.324", "Mo 0.485 -1.130 1.952", "O 2.019 -0.498 2.322", "O 0.760 -2.520 1.005", "O -0.136 -2.029 3.538", "F -0.869 0.203 2.623", "O 0.517 1.298 -3.221", "O 0.754 -0.865 -1.793", "H 0.070 1.171 -4.072", "H 0.110 -2.967 3.603", "H -0.165 1.681 -2.619", "H 0.723 -0.071 -2.424", "H 0.329 -0.482 -0.733", "H 1.689 -1.107 -1.684"], "intermediate 2": ["O -0.796 2.643 0.950", "Mo 0.641 1.675 1.115", "O 1.513 2.197 2.506", "O 1.634 1.851 -0.303", "O 0.176 -0.201 1.242", "Mo 0.009 -1.884 -0.467", "O -1.307 -2.479 0.436", "O 0.226 -3.010 -1.729", "O -0.763 -0.439 -1.381", "F 1.429 -2.511 0.704", "O -2.684 1.039 -0.308", "O 1.918 -0.745 -1.226", "H 2.742 -1.089 -0.847", "H -1.492 0.111 -0.960", "H -3.178 1.507 -0.998", "H -2.138 1.728 0.134", "H 1.902 0.214 -0.997", "H 0.167 -0.606 2.127"], "saddle 4": ["O 2.374 2.696 -0.476", "Mo 1.860 1.157 -1.074", "O 2.810 0.720 -2.446", "O 2.067 -0.052 0.195", "O 0.010 1.264 -1.518", "Mo -1.553 -1.357 -0.580", "O -1.107 -1.499 -2.222", "O 0.058 -1.835 0.262", "O -2.521 -2.702 -0.213", "F -2.906 -0.016 -0.946", "O 0.621 0.583 2.441", "O -1.561 0.020 1.131", "H 0.785 -0.048 3.159", "H -0.284 0.863 -2.354", "H 0.849 -1.229 0.217", "H 1.285 0.366 1.743", "H -0.724 0.228 1.664", "H -2.062 0.843 1.017"]}, "run_times": ["search by a learned potential (OrbMol-v2) plus a model of solvation, 5 runs (7 to 18 atoms): 68 to 1,238 s each on 16 vCPUs (AMD EPYC).", "convergence of saddles, with the descents to their ends, by B3LYP-D4 in C-PCM water, in PySCF, 7 runs (18 atoms): 365 to 1,331 s each on 8 vCPUs (AMD EPYC, Intel Xeon).", "relaxation of the lowest candidates by B3LYP-D4 in C-PCM water, in PySCF, 8 runs (11 to 18 atoms): 167 to 548 s each on 8 vCPUs (AMD EPYC, Intel Xeon).", "vibrations by B3LYP-D4 in C-PCM water, in PySCF, 14 runs (11 to 18 atoms): 165 to 814 s each on 16 vCPUs (AMD EPYC, Intel Xeon).", "def2-TZVPD single points in PySCF, in four functionals in SMD water, and in ωB97M-V also in C-PCM and a vacuum, 19 runs (2 to 18 atoms): 11 to 1,480 s each on 4 vCPUs (AMD EPYC, Intel Xeon).", "search by a learned potential (OrbMol-v2) plus a model of solvation, 4 runs (2 to 7 atoms): 11 to 398 s each on 4 vCPUs (AMD EPYC).", "relaxation of the lowest candidates by B3LYP-D4 in C-PCM water, in PySCF, 4 runs (2 to 7 atoms): 12 to 100 s each on 4 vCPUs (AMD EPYC, Intel Xeon).", "vibrations by B3LYP-D4 in C-PCM water, in PySCF, 4 runs (2 to 7 atoms): 7 to 69 s each on 4 vCPUs (AMD EPYC, Intel Xeon)."]}